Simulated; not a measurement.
{"molecule": "Rh(MeCp)(cod)", "what": "The cross section and rate for the ionisation of (1,5-cyclooctadiene)(methylcyclopentadienyl)rhodium by electrons, with its polarisability, in the gas", "formula": "C14H19Rh", "ligands": {"MeCp": "methylcyclopentadienyl", "cod": "1,5-cyclooctadiene"}, "about": "Each species is calculated as one molecule in vacuum, in its lowest form found. Molecules are chosen to fill series, and some have never been made.", "series": ["The ions of Rh(cod)X, in the gas", "The ions of Rh(MeCp)L (L neutral), in the gas"], "method": {"structure": "The lowest form found of the neutral, a singlet, from starts that the learned potential OrbMol-v2 proposed. It was relaxed in ωB97X-D3(BJ), in PySCF.", "cross_section": "The binary-encounter-Bethe (BEB) model of Kim and Rudd (Phys. Rev. A 50, 3954), a formula with no fitted constant, on the binding and kinetic energies of Hartree–Fock orbitals from PySCF 2.15.1. Those are in def2-TZVP. The level with the largest share (97%) of the orbital that ωB97X-D3(BJ)'s ion lacks is moved to ωB97M-V's vertical ionisation energy, as is any that lies above that, and the others keep Hartree–Fock's energies, which are often too deep. The rates depend strongly on those levels, so they're rougher than the peak. It's the total over all the ions that a collision gives, but leaves out excitation followed by autoionisation. Orbitals of like energies are listed together. Atoms beyond Ne have that basis uncontracted, and SBKJC core potentials, after Huo and Kim (Chem. Phys. Lett. 319, 576). Ionisation from those cores is left out.", "on_G₀W₀'s_levels": "The same sum, on ωB97X-D3(BJ)'s orbitals in that basis, with their binding energies from PySCF's G₀W₀ (density-fitted, by analytic continuation), and with no level moved. Each estimates a band of the photoelectron spectrum, without spin–orbit coupling, though beyond about 20 eV a real band often breaks up into satellites. Levels that DFT puts deeper than 40 eV only keep DFT's energies, and are marked so. A level's make-up is Löwdin's, in the free atoms' orbitals.", "dipole_and_polarisability": "ωB97M-V without its VV10 term, in PySCF, with all electrons in x2c-TZVPPall and diffuse functions. The polarisability is the electronic part alone, from the dipole in small static fields."}, "checks_against_measurements": ["On 1 measured peak cross section of a transition metal's compound, BEB on Hartree–Fock's levels is off by 0.30 Å² (2.0%), but that is too few to judge. BEB on G₀W₀'s levels is off by 9.7%.", "The rates, and the cross sections away from the peak, aren't checked.", "On 23 measured first photoelectron bands of transition metals' compounds (mostly closed shells), G₀W₀ is off by a mean of 0.25 eV (2.6%) and at most 0.7 eV, which passes the limit of 5% that was set beforehand. Their deeper levels aren't checked.", "On 16 measured polarisabilities (of hydrides, halides, three metallocenes and OsO4), ωB97M-V is off by a mean of 0.31 Å³ (3.6%), which passes the limit of 6% that was set beforehand, as do its trends. It had no case like this one, so this counts as unchecked."], "vertical_ionisation_energy_eV": {"ωB97M-V": 6.95, "PBE0-D3(BJ)": 6.82, "r²SCAN-D4": 6.77, "B2GP-PLYP-D3(BJ)": 6.94}, "Hartree–Fock_orbitals_[binding_eV,kinetic_eV,electrons]": [[7.1, 38.5, 2, "moved to the ionisation energy"], [8.7, 31.4, 2], [9.8, 44.2, 2], [10.3, 62.1, 4], [10.4, 45.3, 2], [10.9, 51.0, 2], [11.1, 65.3, 2], [12.2, 35.2, 4], [13.1, 35.0, 2], [13.2, 30.6, 2], [13.6, 34.4, 4], [14.0, 34.5, 6], [14.7, 35.4, 2], [15.2, 33.8, 4], [15.7, 27.8, 8], [16.8, 27.2, 4], [18.0, 28.3, 2], [18.7, 30.7, 4], [19.7, 32.8, 2], [20.3, 35.1, 4], [21.9, 36.4, 2], [24.4, 38.1, 4], [25.3, 38.1, 2], [26.1, 41.2, 2], [27.8, 38.4, 4], [28.3, 37.1, 2], [30.2, 35.4, 2], [31.9, 38.0, 2], [63.8, 64.8, 6], [101.3, 43.3, 2], [305.5, 435.9, 28]], "BEB_cross_section_Å²": {"8 eV": 0.292, "10 eV": 1.12, "12 eV": 2.76, "15 eV": 6.34, "20 eV": 14.1, "30 eV": 25.9, "50 eV": 35.9, "70 eV": 38.1, "100 eV": 37.2, "200 eV": 29.7, "500 eV": 17.5, "1000 eV": 10.6}, "its_peak": {"eV": 75, "Å²": 38.1}, "BEB_rate_coefficient_for_Maxwellian_electrons_m³_per_s": {"kT = 2 eV": {"value": 1.7e-15, "with_the_methods'_highest_and_lowest_ionisation_energies": [1.7e-15, 1.8e-15]}, "kT = 3 eV": {"value": 1e-14, "with_the_methods'_highest_and_lowest_ionisation_energies": [1e-14, 1e-14]}, "kT = 5 eV": {"value": 5.6e-14, "with_the_methods'_highest_and_lowest_ionisation_energies": [5.6e-14, 5.6e-14]}, "kT = 10 eV": {"value": 2.7e-13, "with_the_methods'_highest_and_lowest_ionisation_energies": [2.7e-13, 2.7e-13]}}, "on_G₀W₀'s_levels": {"G₀W₀_levels_[binding_eV,kinetic_eV,electrons,make-up]": [[6.9, 42.3, 2, "74% C 2p"], [8.0, 51.0, 4, "50% C 2p, 43% Rh 4d"], [8.2, 64.0, 2, "65% Rh 4d, 26% C 2p"], [8.6, 61.6, 2, "71% Rh 4d, 24% C 2p"], [9.3, 44.2, 2, "64% C 2p, 24% Rh 4d"], [9.8, 49.2, 2, "52% C 2p, 43% Rh 4d"], [9.9, 42.0, 2, "60% C 2p, 21% H 1s"], [11.1, 36.2, 4, "72% C 2p, 25% H 1s"], [12.0, 38.1, 2, "67% C 2p, 20% H 1s"], [12.2, 31.2, 2, "57% C 2p, 40% H 1s"], [12.4, 34.6, 6, "72% C 2p, 23% H 1s"], [12.7, 39.0, 2, "85% C 2p"], [12.8, 30.6, 2, "78% C 2p"], [13.3, 36.4, 2, "71% C 2p, 20% H 1s"], [13.7, 34.2, 4, "75% C 2p"], [14.3, 28.4, 6, "71% C 2p, 22% H 1s"], [14.5, 29.1, 2, "61% C 2p, 32% H 1s"], [15.1, 27.8, 4, "68% C 2p, 24% H 1s"], [16.2, 30.1, 2, "55% C 2p, 28% H 1s"], [16.7, 30.5, 4, "56% C 2p, 24% H 1s"], [17.5, 32.3, 2, "51% C 2p, 25% H 1s"], [17.8, 35.9, 4, "48% C 2p, 26% C 2s"], [19.1, 37.3, 2, "41% C 2p, 31% C 2s"], [21.1, 39.0, 4, "46% C 2s, 30% C 2p"], [21.7, 38.8, 2, "46% C 2s, 34% C 2p"], [22.3, 42.1, 2, "54% C 2s, 30% C 2p"], [23.8, 38.8, 6, "61% C 2s"], [25.5, 35.9, 2, "68% C 2s"], [26.8, 38.6, 2, "63% C 2s, 24% C 2p"], [56.2, 65.2, 6, "98% Rh 4p", "DFT's"], [89.5, 43.9, 2, "95% Rh 4s", "DFT's"], [279.5, 435.5, 28, "99% C 1s", "DFT's"]], "BEB_cross_section_Å²": {"8 eV": 0.278, "10 eV": 1.97, "12 eV": 4.44, "15 eV": 9.72, "20 eV": 19.5, "30 eV": 33.1, "50 eV": 43.7, "70 eV": 45.5, "100 eV": 43.9, "200 eV": 34.5, "500 eV": 20.1, "1000 eV": 12.2}, "its_peak": {"eV": 70, "Å²": 45.5}, "BEB_rate_coefficient_for_Maxwellian_electrons_m³_per_s": {"kT = 2 eV": 2.6e-15, "kT = 3 eV": 1.5e-14, "kT = 5 eV": 7.8e-14, "kT = 10 eV": 3.5e-13}, "agreement": "Its first level, at 6.94 eV, is within 1% of ωB97M-V's vertical ionisation energy without its spin–orbit shift. Its peak is 19% above that on Hartree–Fock's levels, and its rate at kT = 3 eV is 49% above theirs."}, "in_ωB97M-V": {"dipole_moment_D": 0.37, "mean_polarisability_Å³": 27.7}, "atoms_in_ωB97X-D3(BJ)_Å": "Rh 0.000 0.000 0.000; C -0.419 1.235 -1.845; C 0.698 1.795 -1.162; C 0.811 3.196 -0.634; C 1.764 0.821 -1.183; C 1.298 -0.341 -1.834; C -0.077 -0.110 -2.193; H -1.368 1.732 -2.036; H 1.451 3.233 0.261; H -0.177 3.599 -0.366; H 1.257 3.863 -1.390; H 2.757 0.969 -0.757; H 1.860 -1.259 -2.001; H -0.720 -0.815 -2.720; C -1.847 0.713 2.264; C -2.340 -0.680 1.847; C -1.665 -1.151 0.561; C -0.495 -1.956 0.552; C 0.254 -2.405 1.794; C 0.535 -1.237 2.751; C 0.665 0.085 1.998; C -0.424 0.975 1.803; H -1.941 0.863 3.357; H -2.487 1.475 1.792; H -2.165 -1.417 2.646; H -3.432 -0.658 1.699; H -2.331 -1.250 -0.304; H -0.364 -2.616 -0.314; H 1.214 -2.832 1.461; H -0.287 -3.224 2.307; H 1.462 -1.431 3.312; H -0.258 -1.151 3.511; H 1.664 0.534 2.017; H -0.174 2.038 1.705", "run_times": ["ωB97X-D3(BJ) relaxations of a neutral species, with its vibrations, and its single points in four functionals and with spin–orbit coupling, and its ions at that structure, its Hartree–Fock orbitals and its dipole in small fields, in PySCF (34 atoms): 3,399 s on 16 vCPUs (AMD EPYC).", "ωB97X-D3(BJ) single points of a neutral and its cation, with the neutral's Hartree–Fock orbitals and G0W0 levels, in PySCF (34 atoms): 1,124 s on 32 vCPUs (AMD EPYC)."]}